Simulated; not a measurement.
{"formula": "NaMg2(SO3)2(OH)·H2O", "space_group": "P-1", "property": "large polarons", "method": {"name": "r²SCAN+rVV10, by Fröhlich's model and Feynman's solution of it, from the band masses, the Born charges and the vibrations at Γ, with the response to a field in r²SCAN", "program": "dft", "known_error": "In our tests on six simple semiconductors and halides, the electrons' coupling lay within 20% of the value that follows from measurements in five (listed by Devreese, arXiv:cond-mat/0004497) and was half of it in CuCl (whose measured phonon we took from memory), and holes, edges of d or f bands and compounds of Pb, Bi or Po weren't tested."}, "notes": ["Masses are in electron masses, at the polar phonons' energy from each band edge, and α is the Fröhlich coupling. The model leaves out short-range forces, which can trap a carrier whatever its α.", "Here k is in the reciprocal vectors of the cell that is given.", "The remaining notes are on the crystal's structure and ground state.", "The gap in r²SCAN+rVV10 is typically 20 to 30% too narrow, by our tests."], "caution": "Some of these results are doubtful; see the notes after them.", "structure": {"cell": {"a": 6.278, "b": 7.675, "c": 8.815, "alpha": 100.29, "beta": 109.63, "gamma": 112.26}, "sites": [["Na", "2i", 0.0679, 0.178, 0.4141], ["Mg", "1a", 0, 0, 0], ["Mg", "1d", 0.5, 0, 0], ["Mg", "2i", 0.3186, 0.8273, 0.3102], ["H", "2i", 0.0518, 0.5567, 0.7679], ["H", "2i", 0.1167, 0.7133, 0], ["H", "2i", 0.1992, 0.4439, 0.2296], ["S", "2i", 0.2571, 0.2582, 0.7999], ["S", "2i", 0.4359, 0.6964, 0.6534], ["O", "2i", 0.0156, 0.8319, 0.3449], ["O", "2i", 0.0987, 0.5168, 0.2141], ["O", "2i", 0.2138, 0.8542, 0.0722], ["O", "2i", 0.2337, 0.0865, 0.8756], ["O", "2i", 0.2861, 0.2509, 0.2307], ["O", "2i", 0.322, 0.7466, 0.7734], ["O", "2i", 0.4054, 0.2444, 0.6977], ["O", "2i", 0.4698, 0.8596, 0.5711]], "relaxed_in": "r²SCAN+rVV10", "starting_structure": "a calculated one from the Materials Project"}, "values": {"electron_frohlich_coupling": 6.1, "electron_polaron_binding_meV": null, "electron_polaron_mass_m_e": null, "hole_frohlich_coupling": 7.88, "hole_polaron_binding_meV": null, "hole_polaron_mass_m_e": null, "mean_longitudinal_polar_phonon_meV": 61}, "ground_state": {"method": "r²SCAN+rVV10", "program": "dft", "energy_above_hull_meV_per_atom": 50, "magnetic_order": "none"}, "notes_on_the_results": {"notes": ["ε∞ is 2.53 and ε₀ is 6.13, and 1/ε∞ − 1/ε₀, as a mean over directions, is 0.230. The longitudinal polar modes that screen most lie between 20 and 131 meV. One mean stands for them only roughly.", "Electrons, at a point near k = (−0.54, 0.33, 0.18): the conductivity mass is 2.4, and α uses ⟨√m⟩² = 2.6. Summed over the polar modes, α is 6.10, and with a mean phonon of 60 meV the length √(ħ/2mω) is 4.9 Å. The polaron is bound by 411 meV, and its mass is 22. By direction and band, the masses run from about 1.7 to 6.2 or more, so one mass stands for them only roughly. The polaron's binding and mass count as no value, since so strongly coupled a carrier may well trap itself and hop, which a large polaron's model doesn't describe. At 0.39 Å⁻¹ from this edge the band is still within 0.03 eV of it, where even the heaviest fitted mass would put it 0.09 eV away. So the band is flatter along that way than the model takes it to be, or has another valley there, and these carriers' values are rough.", "Holes, at Γ: the conductivity mass is 3.0, and α uses ⟨√m⟩² = 4.5. Summed over the polar modes, α is 7.88, and with a mean phonon of 61 meV the length √(ħ/2mω) is 3.7 Å. The polaron is bound by 575 meV, and its mass is 540. With the band's anisotropy, the coupling is taken to add to the polaron's mass as α = 10.95 would in a round band. By direction and band, the masses run from about 1.3 to 22 or more, so one mass stands for them only roughly. The polaron's binding and mass count as no value, since so strongly coupled a carrier may well trap itself and hop, which a large polaron's model doesn't describe."]}, "run_times": {"this_property": ["r²SCAN+rVV10 finite-difference Γ-point phonons with their ground state (32 atoms, 36 k-points): 13 min on 16 vCPUs (Intel Xeon).", "r²SCAN DFPT permittivity and Born charges with their ground state (32 atoms, 36 k-points, further k-points of its own for the field's response): 23 s on 16 vCPUs (AMD EPYC).", "r²SCAN+rVV10 single point with band energies, 3 runs (32 atoms, 36 k-points): from 8 s (bands at 1 k-point) to 38 s (bands at 393 k-points) on 16 vCPUs (Intel Xeon), summing to 65 s.", "Together these used 3.8 vCPU-hours."]}}